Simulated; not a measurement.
{"formula": "Sr5V3O12F", "space_group": "P6_3/m", "property": "phonon spectrum", "method": {"name": "harmonic phonons by finite displacements in r²SCAN", "program": "The DFT code for the forces and phonopy 4.13 for the interpolation, with our own scripts for the force constants and sums", "known_error": "In our tests of r²SCAN on insulators without moments, the highest optical frequency at Γ, without any longitudinal shift, was typically 1.3% from the measured one (91 crystals) and the entropy at 298 K 1.2% (62), with nine in ten within about 6 and 4%, but one soft polar mode was 30% too low."}, "notes": ["The force constants are from frozen waves at 4 distinct wavevectors, on a superlattice that is at least 14 Å across.", "The LO–TO splitting is from Born charges and ε∞ found by perturbation theory with r²SCAN.", "The optical frequencies at Γ are without the shift of the longitudinal modes.", "The sums over the modes are given whether or not the crystal survives to each temperature, and leave out anharmonicity and thermal expansion.", "An instability between the calculated wavevectors could be missed, as could a weak one to a uniform strain.", "The Debye temperature is that of a Debye spectrum with the same mean frequency, and can lie far from the usual one, which rests on the sound waves.", "The dispersion's lines are in the reciprocal axes of the conventional cell, and run from Γ up to the wave that doubles the primitive cell. A point with * is interpolated, which is least sure for the lowest branches, and can make a real mode imaginary. At ζ = 0 the longitudinal modes have their shift for that direction. Only the lowest and the highest modes are listed, and … stands for the rest.", "The remaining notes are on the crystal's structure and ground state.", "In our tests on thirteen oxides of pentavalent V, the gap in r²SCAN was from 13% narrower than the measured one to 30% wider, and more often wider."], "structure": {"cell": {"a": 10.008, "c": 7.43}, "sites": [["Sr", "4f", "1/3", "2/3", 0.0011], ["Sr", "6h", 0.0097, 0.2494, 0.25], ["V", "6h", 0.3991, 0.3678, 0.25], ["O", "6h", 0.1656, 0.6825, 0.25], ["O", "6h", 0.5297, 0.1268, 0.25], ["O", "12i", 0.0918, 0.3411, 0.5675], ["F", "2a", 0, 0, 0.25]], "relaxed_in": "r²SCAN", "starting_structure": "a calculated one from the Materials Project"}, "values": {"has_imaginary_modes": false, "highest_frequency_cm-1": 916, "optical_frequencies_at_gamma_cm-1": [32, 32, 65, 69, 69, 70, 70, 76, 83, 83, 88, 88, 92, 92, 103, 103, 107, 114, 116, 119, 120, 128, 128, 128, 129, 138, 139, 139, 143, 143, 145, 148, 148, 157, 157, 161, 164, 166, 166, 172, 172, 176, 178, 178, 179, 182, 182, 187, 187, 190, 197, 198, 201, 203, 203, 203, 209, 217, 217, 239, 240, 240, 248, 248, 251, 272, 272, 279, 279, 340, 343, 343, 346, 346, 347, 355, 355, 359, 359, 361, 365, 365, 365, 387, 387, 390, 390, 390, 390, 397, 399, 400, 404, 404, 405, 426, 431, 433, 433, 804, 804, 813, 813, 822, 822, 827, 834, 834, 834, 834, 845, 845, 853, 859, 859, 863, 872, 873, 873, 876, 884, 884, 907], "highest_longitudinal_frequency_at_gamma_cm-1": 916, "frequencies_at_zone_boundary_cm-1": {"M": [35, 47, 50, 55, 55, 65, 69, 71, 79, 80, 84, 87, 89, 92, 93, 95, 95, 95, 98, 103, 104, 107, 111, 111, 113, 124, 125, 127, 129, 134, 135, 138, 138, 141, 143, 152, 156, 161, 161, 162, 171, 171, 172, 174, 178, 180, 181, 186, 186, 186, 187, 188, 190, 193, 201, 201, 205, 211, 219, 219, 224, 234, 237, 237, 243, 244, 251, 251, 272, 274, 279, 297, 339, 341, 345, 346, 347, 349, 358, 359, 359, 360, 361, 363, 364, 365, 378, 387, 388, 391, 392, 393, 397, 399, 401, 402, 404, 410, 420, 429, 439, 440, 804, 814, 816, 820, 824, 825, 825, 829, 833, 836, 847, 847, 852, 857, 859, 864, 870, 872, 873, 873, 874, 900, 901, 913], "A": [54, 54, 54, 54, 69, 69, 69, 69, 77, 77, 88, 88, 88, 88, 106, 106, 111, 111, 111, 111, 116, 116, 120, 120, 120, 120, 120, 120, 141, 141, 141, 141, 143, 143, 145, 145, 153, 153, 164, 164, 164, 164, 168, 168, 172, 172, 172, 172, 190, 190, 190, 190, 194, 194, 198, 198, 210, 210, 210, 210, 222, 222, 242, 242, 245, 245, 245, 245, 276, 276, 276, 276, 346, 346, 346, 346, 354, 354, 362, 362, 362, 362, 372, 372, 374, 374, 374, 374, 386, 386, 387, 387, 387, 387, 413, 413, 413, 413, 418, 418, 421, 421, 806, 806, 806, 806, 824, 824, 827, 827, 827, 827, 864, 864, 864, 864, 867, 867, 873, 873, 879, 879, 879, 879, 902, 902], "L": [57, 57, 64, 64, 67, 67, 76, 76, 78, 78, 86, 86, 90, 90, 96, 96, 102, 102, 106, 106, 117, 117, 118, 118, 121, 121, 135, 135, 137, 137, 144, 144, 148, 148, 151, 151, 155, 155, 157, 157, 161, 161, 162, 162, 177, 177, 180, 180, 183, 183, 189, 189, 194, 194, 195, 195, 209, 209, 215, 215, 219, 219, 242, 242, 245, 245, 249, 249, 276, 276, 279, 279, 342, 342, 349, 349, 353, 353, 355, 355, 359, 359, 366, 366, 374, 374, 381, 381, 386, 386, 388, 388, 398, 398, 412, 412, 414, 414, 417, 417, 419, 419, 806, 806, 812, 812, 820, 820, 830, 830, 834, 834, 847, 847, 864, 864, 866, 866, 869, 869, 879, 879, 889, 889, 903, 903]}, "dispersion_cm-1": {"(ζ, 0, 0)": {"ζ = 0": [0, 0, 0, 32, 32, 65, 69, 69, 70, 73, 76, 83, 83, 89, 89, 92, 92, 103, 103, 107, 114, 116, 119, "…", 873, 873, 876, 884, 907, 916], "ζ = 1/4*": [24, 28, 38, 41, 51, 67, 68, 74, 74, 76, 79, 80, 82, 86, 90, "…", 874, 875, 891, 906, 915], "ζ = 1/2": [35, 47, 50, 55, 55, 65, 69, 71, 79, 80, 84, 87, 89, 92, 93, "…", 873, 874, 900, 901, 913]}, "(ζ, ζ, 0)": {"ζ = 0": [0, 0, 0, 32, 32, 65, 69, 69, 70, 73, 76, 83, 83, 89, 89, 92, 92, 103, 103, 107, 114, 116, 119, "…", 873, 873, 876, 884, 907, 916], "ζ = 1/3*": [38, 57, 57, 58, 61, 61, 63, 65, 65, 81, 88, 89, 89, 95, 95, 101, 101, 103, 103, 103, 104, 106, 106, "…", 872, 872, 873, 873, 873, 902, 902, 912], "ζ = 1/2": [35, 47, 50, 55, 55, 65, 69, 71, 79, 80, 84, 87, 89, 92, 93, "…", 873, 874, 900, 901, 913]}, "(0, 0, ζ)": {"ζ = 0": [0, 0, 0, 32, 32, 65, 69, 69, 70, 70, 81, 83, 83, 89, 89, 92, 92, 103, 103, 107, 114, 116, 120, 121, "…", 873, 873, 876, 884, 884, 907, 913], "ζ = 1/4*": [30, 30, 52, 52, 65, 65, 65, 70, 71, 71, 81, 82, 82, 90, 90, 102, 102, 107, 107, 109, 112, 116, 120, "…", 873, 878, 885, 885, 901, 910], "ζ = 1/2": [54, 54, 54, 54, 69, 69, 69, 69, 77, 77, 88, 88, 88, 88, 106, 106, 111, 111, 111, 111, 116, 116, 120, 120, 120, 120, 120, 120, 141, 141, 141, 141, 143, 143, 145, 145, 153, 153, 164, 164, 164, 164, 168, 168, "…", 864, 864, 864, 864, 867, 867, 873, 873, 879, 879, 879, 879, 902, 902]}}, "density_of_states": {"bin_width_cm-1": 50, "percent_of_modes": [1, 12, 15, 16, 9, 4, 4, 14, 6, 0, 0, 0, 0, 0, 0, 0, 9, 8, 2]}, "mean_frequency_cm-1": 341, "mean_frequency_by_element_cm-1": {"Sr": 132, "V": 429, "O": 416, "F": 215}, "debye_temperature_of_the_mean_frequency_K": 654, "widest_gap_cm-1": 362, "branch_groups": [{"branches": 68, "range_cm-1": [0, 262], "kinetic_energy_percent": {"Sr": 43, "O": 41, "V": 13}}, {"branches": 4, "range_cm-1": [272, 304], "kinetic_energy_percent": {"F": 83}}, {"branches": 30, "range_cm-1": [339, 442], "kinetic_energy_percent": {"O": 88, "V": 11}}, {"branches": 24, "range_cm-1": [804, 916], "kinetic_energy_percent": {"O": 75, "V": 25}}], "zero_point_energy_meV_per_atom": 63.4, "vibrational_free_energy_meV_per_atom": {"50 K": 63, "100 K": 61, "200 K": 48, "298 K": 27, "600 K": -72, "1000 K": -260}, "vibrational_entropy_J_per_K_mol_atoms": {"50 K": 2.2, "100 K": 7.3, "200 K": 16.6, "298 K": 23.7, "600 K": 38.7, "1000 K": 50.8}, "isochoric_heat_capacity_J_per_K_mol_atoms": {"50 K": 4.5, "100 K": 10.3, "200 K": 16.4, "298 K": 19.4, "600 K": 23.0, "1000 K": 24.2}, "isochoric_specific_heat_at_298_K_J_per_g_K": 0.508, "mean_on_site_force_constant_N_per_m": {"Sr": 109, "V": 841, "O": 233, "F": 61}, "rms_displacement_along_one_axis_at_298_K_Å": {"Sr": 0.095, "V": 0.078, "O": 0.119, "F": 0.145}, "rms_displacement_along_one_axis_at_0_K_Å": {"Sr": 0.042, "V": 0.039, "O": 0.065, "F": 0.074}, "rms_displacement_by_axis_at_298_K_Å": {"Sr": {"c": 0.084, "perpendicular to c": 0.099}, "V": {"c": 0.078, "perpendicular to c": 0.078}, "O": {"c": 0.114, "perpendicular to c": 0.122}, "F": {"c": 0.201, "perpendicular to c": 0.107}}}, "ground_state": {"method": "r²SCAN", "program": "dft", "energy_above_hull_meV_per_atom": 0, "magnetic_order": "none"}, "notes_on_the_results": {"notes": ["The zone's boundary is listed only where a wave doubles the cell. The softest mode there has 42% of its kinetic energy on O, 36% on Sr and 16% on F. F moves furthest."]}, "run_times": {"this_property": ["r²SCAN single point, 108 runs: from 25 s (42 atoms, 48 k-points) to 3.0 min (84 atoms, 24 k-points) on 16 vCPUs (AMD EPYC), summing to 2.9 h.", "r²SCAN DFPT permittivity and Born charges with their ground state (42 atoms, 3×3×3 k-mesh, further k-points of its own for the field's response): 39 s on 16 vCPUs (AMD EPYC).", "phonopy, phonon spectrum and thermal properties from given force constants (42 atoms): 11 s on 4 vCPUs (AMD EPYC).", "phonopy, phonon density of states from given force constants (42 atoms): 5 s on 4 vCPUs (AMD EPYC).", "phonopy, phonon dispersion from given force constants (42 atoms): 2 s on 4 vCPUs (AMD EPYC).", "Together these used 47 vCPU-hours."]}}